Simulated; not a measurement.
{"formula": "SrIn2P2", "space_group": "P6_3/mmc", "property": "point defect", "of": {"defect": "As on P's site"}, "method": {"name": "HSE06 supercell at one k-point, with the atoms held where r²SCAN+rVV10 left them after a search in PBEsol, and corrected for its size", "program": "VASP 6.6.1, with our DFT code for the band gap and the permittivities, and pydefect 0.10.1 for the correction", "known_error": "This sort of defect wasn't checked systematically, but donors' levels deeper than 0.1 eV were 0.3 eV from measured ones on average, and anion vacancies' 0.5 eV."}, "notes": ["Charges from +2 to −2 were calculated, in a supercell of 70 atoms whose images lie 10.9 Å apart. There, at one mean-value k-point, away from Γ, VASP relaxed 14 defect structures with PBEsol, and then, with r²SCAN+rVV10, the best at each charge that the defect held. A relaxation stops, often at its first step in the second functional, once it is predicted to gain under 4 meV more in the first or 8 meV in the second, and that gain is counted. One that runs out of steps may have up to 50 meV left. The size correction (after Kumagai and Oba) uses a static permittivity of 14.6 to 17.9 by axis.", "VASP then ran HSE06 on one of the defect's structures and on the perfect cell, with the atoms held. Those are the states that were stable in r²SCAN or might become so, and the hybrid hasn't tested any other charge. The valence-band top is the perfect cell's highest level, moved by r²SCAN's step from its k-point to the true top, and the gap of 1.0 eV is HSE06's by our DFT code.", "An electron that might trap itself beside it wasn't sought. Only the nearest neighbours are listed, so longer bonds may be left out."], "caution": "The crystal's structure or ground state is in some doubt; see the notes after the results.", "values": {"host_band_gap_eV": 1.02, "stable_charges": [0], "transition_levels": []}, "structure": {"cell": {"a": 4.105, "c": 17.855}, "sites": [["Sr", "2a", 0, 0, 0], ["In", "4f", "1/3", "2/3", 0.1722], ["P", "4f", "1/3", "2/3", 0.6087]], "relaxed_in": "r²SCAN+rVV10", "starting_structure": "a measured one from the Crystallography Open Database"}, "ground_state": {"method": "r²SCAN+rVV10", "program": "our DFT code", "energy_above_hull_meV_per_atom": 0, "magnetic_order": "none"}, "notes_on_the_results": {"notes": ["The defect is neutral at every Fermi level, with no level found in the gap. No positive state was found to be stable in the gap. No negative state was found to be stable in the gap.", "Counting from the valence-band top, the study from r²SCAN+rVV10's energies, in the same gap, has no level in the gap.", "At a charge of 0, it has 3 In at 2.68 Å and 3 Sr at 3.10 Å, where P had 3 In at 2.63 Å and 3 Sr at 3.06 Å.", "The remaining notes are on the crystal's structure and ground state.", "Learned potentials relaxed some other structures of this formula and put them higher, and DFT didn't calculate them, so one may still be lower.", "At its size, the gap in r²SCAN+rVV10 is typically 20 to 40% too narrow, by our tests, and can be under half the real one."]}, "run_times": {"this_property": ["Our DFT code, r²SCAN single point, 2 runs (10 atoms): 7 s (72 k-points) and 9 s (243 k-points) on 4 vCPUs (AMD EPYC).", "Our DFT code, r²SCAN single point with band energies, 3 runs (10 atoms): from 9 s (128 k-points, bands at 13 k-points) to 19 s (128 k-points, bands at 66 k-points) on 4 vCPUs (AMD EPYC), summing to 38 s.", "Our DFT code, HSE06 single point with band energies (10 atoms, 98 k-points, bands at 1 k-point): 42 s on 16 vCPUs (AMD EPYC).", "Our DFT code, r²SCAN DFPT Γ-point phonons, permittivity and Born charges with their ground state (10 atoms, 128 k-points, further k-points of its own for the field's response): 60 s on 16 vCPUs (AMD EPYC).", "pydefect, finite-size charge corrections, 14 runs: 2 s each on 4 vCPUs (Intel Xeon), summing to 28 s.", "Its runs, timed or not, include those on the perfect crystal, and the semilocal search for the defect's structures."]}}